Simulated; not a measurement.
{"property": "energy of a planar fault", "host": "SiC", "host_structure": "zinc-blende", "fault": "intrinsic stacking fault on (1 1 1)", "condition": "2×10²⁰ free holes per cm³", "series": ["The intrinsic stacking fault on (1 1 1) in zinc-blende SiC, by free carriers"], "definition": "The energy is the excess over the perfect crystal, for each unit of the fault's area. A negative energy means that the faulted crystal lies below the perfect one. The carriers have a uniform background of opposite charge in place of dopants, in the neutral crystal's lattice. The smearing weakens their binding, and a deep level can draw only on the carriers of this short cell.", "method": "r²SCAN, with plane waves and PAW, in a periodic cell of 40 atoms with no vacuum, and one fault in its 50 Å. The stacking defines the structure, so none was searched for. The atoms and the cell relaxed along the normal, keeping the threefold symmetry. The plane waves faded out smoothly about a cutoff of 390 eV, with Gaussian smearing of 0.1 eV, and energies are taken to zero width. It was relaxed on 17×17×1 k-points, and its energy is on 33×33×2. The DFT code's search for lower electronic states ran on each final structure, and included magnetic ones. HSE06, PBEsol and LDA repeated it as single points on r²SCAN's structures, at 390, 390 and 390 eV. The structures were scaled by 1.000 for PBEsol and 0.994 for LDA, which brings the pure host to that functional's own volume. HSE06 took the coarser mesh, and its energies add r²SCAN's change from that to the finer one. There is no spin–orbit coupling, and no vibration or temperature. Neighbours are listed out to 2.30 Å, or to 1.22 times the nearest one's distance if that is more.", "known_errors": "Against measured intrinsic, I2 and single Shockley faults in 20 semiconductors, the median error was 10% (6 mJ/m²) in r²SCAN, 11% in HSE06, 18% in PBEsol and 29% in LDA. r²SCAN missed by a factor of 1.7 to 4.6 in ZnO, where it was low, and in GaN, InN, BeO, ZnS and ZnSe, where it was high. Other stackings' energies weren't checked. Cells half as long again moved 14 faults' energies by 1.2 mJ/m² (0.5%) on average, and at most by 9 (2.5%). The effect of strain or of carriers hasn't been checked against measurements.", "fault_energy_mJ_per_m2": {"r2SCAN": 13.9, "HSE06": 4.1, "PBEsol": -4.9, "LDA": -3.0}, "agreement": "The methods disagree on the sign. They span 18.8, or 290% of their mean size.", "at_the_fault_r2SCAN": {"energy_for_each_cell_of_the_plane_meV": 7.1, "area_of_that_cell_ang2": 8.22, "on_the_coarser_mesh_mJ_per_m2": 13.9, "expansion_along_the_normal_ang": 0.019, "layers_by_cubic_or_hexagonal_stacking": "ccccccccchhccccccccc", "nearest_inequivalent_atoms": [{"element": "C", "height_ang": -5.35, "stacking": "cubic", "neighbours_ang": "4 Si at 1.886", "bader_charge_e": -2.89}, {"element": "Si", "height_ang": -4.73, "stacking": "cubic", "neighbours_ang": "4 C at 1.886", "bader_charge_e": 2.89}, {"element": "C", "height_ang": -2.84, "stacking": "cubic", "neighbours_ang": "4 Si at 1.887", "bader_charge_e": -2.89}, {"element": "Si", "height_ang": -2.21, "stacking": "hexagonal", "neighbours_ang": "3 C at 1.887, 1 C at 1.893", "bader_charge_e": 2.88}, {"element": "C", "height_ang": -0.32, "stacking": "hexagonal", "neighbours_ang": "3 Si at 1.887, 1 Si at 1.893", "bader_charge_e": -2.89}, {"element": "Si", "height_ang": 0.32, "stacking": "hexagonal", "neighbours_ang": "3 C at 1.887, 1 C at 1.893", "bader_charge_e": 2.89}, {"element": "C", "height_ang": 2.21, "stacking": "hexagonal", "neighbours_ang": "3 Si at 1.886, 1 Si at 1.893", "bader_charge_e": -2.88}, {"element": "Si", "height_ang": 2.84, "stacking": "cubic", "neighbours_ang": "4 C at 1.886", "bader_charge_e": 2.9}, {"element": "C", "height_ang": 4.72, "stacking": "cubic", "neighbours_ang": "4 Si at 1.886", "bader_charge_e": -2.88}, {"element": "Si", "height_ang": 5.35, "stacking": "cubic", "neighbours_ang": "4 C at 1.886", "bader_charge_e": 2.89}]}, "perfect_crystal_r2SCAN": {"space_group": "F-43m (216)", "unstrained_cell_to_which_the_indices_refer": {"a_ang": 4.356, "b_ang": 4.356, "c_ang": 4.356, "alpha": 90.0, "beta": 90.0, "gamma": 90.0}, "bulk_modulus_at_fixed_shape_and_sites_GPa": 227, "unstrained_gap_eV": 1.72, "atoms": [{"element": "C", "neighbours_ang": "4 Si at 1.886", "bader_charge_e": -2.88}, {"element": "Si", "neighbours_ang": "4 C at 1.886", "bader_charge_e": 2.89}]}, "structure_r2SCAN": {"space_group": "P3m1 (156)", "cell_ang": [[3.08, 0.0, 0.0], [1.54, 2.668, 0.0], [0.0, 0.0, 50.322]], "atoms_ang": ["Si 0.000 0.000 -0.009", "C 0.000 0.000 1.877", "Si 3.080 1.779 2.506", "C 3.080 1.779 4.392", "Si 1.540 0.889 5.021", "C 1.540 0.889 6.908", "Si 0.000 0.000 7.537", "C 0.000 0.000 9.423", "Si 3.080 1.779 10.052", "C 3.080 1.779 11.938", "Si 1.540 0.889 12.567", "C 1.540 0.889 14.453", "Si 0.000 0.000 15.081", "C 0.000 0.000 16.969", "Si 3.080 1.779 17.596", "C 3.080 1.779 19.484", "Si 1.540 0.889 20.111", "C 1.540 0.889 21.999", "Si 0.000 0.000 22.630", "C 0.000 0.000 24.523", "Si 1.540 0.889 25.155", "C 1.540 0.889 27.047", "Si 0.000 0.000 27.674", "C 0.000 0.000 29.561", "Si 3.080 1.779 30.190", "C 3.080 1.779 32.077", "Si 1.540 0.889 32.706", "C 1.540 0.889 34.593", "Si 0.000 0.000 35.222", "C 0.000 0.000 37.108", "Si 3.080 1.779 37.737", "C 3.080 1.779 39.623", "Si 1.540 0.889 40.252", "C 1.540 0.889 42.139", "Si 0.000 0.000 42.767", "C 0.000 0.000 44.654", "Si 3.080 1.779 45.283", "C 3.080 1.779 47.169", "Si 1.540 0.889 47.798", "C 1.540 0.889 49.684"]}, "run_times": ["r²SCAN relaxation of the perfect crystal, in the DFT code (2 atoms): 8 s on 8 vCPUs (AMD EPYC).", "r²SCAN relaxation of a fault, with single points of it and of the perfect crystal, in the DFT code (40 atoms): 269 s on 16 vCPUs (AMD EPYC).", "HSE06 single points on r²SCAN's structures, in the DFT code (40 atoms): 888 s on 16 vCPUs (Intel Xeon).", "PBEsol search for the perfect crystal's volume, in the DFT code (2 atoms): 3 s on 8 vCPUs (AMD EPYC).", "PBEsol single points on r²SCAN's structures, in the DFT code (40 atoms): 359 s on 16 vCPUs (Intel Xeon 6975P-C).", "LDA search for the perfect crystal's volume, in the DFT code (2 atoms): 4 s on 8 vCPUs (AMD EPYC).", "LDA single points on r²SCAN's structures, in the DFT code (40 atoms): 334 s on 16 vCPUs (Intel Xeon)."]}